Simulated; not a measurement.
{"formula": "Pd3In", "space_group": "I4/mmm", "property": "lattice thermal conductivity", "of": {"temperature_K": 300}, "method": {"name": "the phonons' Boltzmann equation with three-phonon, four-phonon and isotope scattering but none by electrons, and wave-like tunnelling between branches, on forces from r²SCAN", "program": "The DFT code, phono3py 4.13 and FourPhonon 1.3, with our own scripts for the force constants", "known_error": "In our test on six metals, against the lattice's part in published calculations that have the electrons' scattering, three came within 15% and three were about 2 to 4 times too high, and four carbides and nitrides that we checked for their high values were 4 to 9 times too high."}, "notes": ["The conductivity is a mean over directions, for the perfect lattice as it is at 0 K, whether or not that survives to this temperature.", "The force constants were fitted to the forces in 96 randomly displaced supercells, without the long-range forces of Born charges, which need a gap.", "In r²SCAN the crystal has no gap, or one of under 0.1 eV. Heat that electrons carry, which is most of a good metal's, is left out, and so is their scattering of phonons. In our test, InAs, InSb and black phosphorus, whose calculated gaps are under 0.1 eV, came within 13% of their measured conductivities. Cu, TiC and θ-TaN came within 15% of the lattice's part in published calculations that have that scattering, but W was 4 times as high. Al was about 2 to 3.5 times as high as published even without it. TiN, HfN, TaC and NbC, which were checked for their high values, were 4 to 9 times as high as published lattice parts.", "The strongest bonds set the cubic forces' share, which says little of a loosely held atom.", "The carriers' medians are weighted by the heat that each mode carries, and that of the free path needn't be the product of the other two. These medians follow whichever modes still carry the heat, so more scattering can raise them.", "Branches are counted from the lowest at each wavevector.", "The phonons' mesh has 4,050 wavevectors, and a listed mode's share of the heat is that of all its equivalent wavevectors together. The modes nearest Γ also stand for the longer waves that the mesh misses, so their shares, and those of the lowest frequencies, depend on the mesh.", "Tunnelling between branches is in the conductivity, and is left out of the shares of the heat and of the medians.", "The grains' walls are taken to scatter every phonon. The values by axis within one grain have the bulk crystal's tunnelling.", "An element's sites are numbered in the order in which the structure lists them.", "The heat capacity and the diffusivity too are the vibrations' alone.", "The supercells' electrons are smeared by 0.2 eV, which weakens any anomaly that comes from the Fermi surface.", "Wavevectors q are in the reciprocal axes of the conventional cell."], "caution": "The crystal's structure or ground state is in some doubt; see the notes after the results.", "structure": {"cell": {"a": 4.122, "c": 7.527}, "sites": [["Pd", "2a", 0, 0, 0], ["Pd", "4d", 0, 0.5, 0.25], ["In", "2b", 0, 0, 0.5]], "relaxed_in": "r²SCAN", "starting_structure": "a calculated one from the Materials Project"}, "values": {"conductivity_W_per_m_K": 6.2, "conductivity_by_axis_W_per_m_K": {"a": 5.7, "b": 5.7, "c": 7.4}, "isotopically_pure_conductivity_W_per_m_K": 6.3, "conductivity_in_100_nm_grains_W_per_m_K": 5.3, "conductivity_by_axis_within_one_100_nm_grain_W_per_m_K": {"a": 4.7, "b": 4.7, "c": 6.3}, "frequency_below_which_heat_is_carried_in_100_nm_grains_cm-1": {"50%": 99, "90%": 151}, "percent_of_heat_by_the_lowest_three_branches_in_100_nm_grains": 50, "lattice_thermal_diffusivity_mm2_per_s": 2.5, "isochoric_heat_capacity_MJ_per_m3_K": 2.5, "heat_carriers": {"median_free_path_nm": 6.6, "median_speed_km_per_s": 2.1, "median_lifetime_ps": 2.8, "percent_of_heat_capacity_that_carries_half_the_heat": 7.6}, "frequency_below_which_heat_is_carried_cm-1": {"50%": 87, "90%": 148}, "percent_of_heat_by_frequency_cm-1": {"0 to 20": 8, "20 to 40": 14, "40 to 60": 13, "60 to 80": 11, "80 to 100": 12, "100 to 120": 15, "120 to 140": 12, "140 to 160": 9, "160 to 180": 4, "over 180": 1}, "percent_of_heat_by_branch": {"1": 19, "2": 14, "3": 23, "4": 6, "5": 9, "6": 5, "7 to 12": 23}, "modes_that_carry_the_most_heat": [{"branch": 3, "at": "q = (1/15, 0, 0)", "equivalent_wavevectors": 4, "frequency_cm-1": 23, "speed_km_per_s": 4.2, "lifetime_ps": 72, "percent_of_heat": 2.9}, {"branch": 3, "at": "q = (0, 0, 1/9)", "equivalent_wavevectors": 2, "frequency_cm-1": 20, "speed_km_per_s": 4.0, "lifetime_ps": 130, "percent_of_heat": 2.1}, {"branch": 3, "at": "q = (1/15, 0, 1/9)", "equivalent_wavevectors": 8, "frequency_cm-1": 34, "speed_km_per_s": 4.6, "lifetime_ps": 20, "percent_of_heat": 1.6}, {"branch": 3, "at": "q = (1/15, 1/15, 0)", "equivalent_wavevectors": 4, "frequency_cm-1": 33, "speed_km_per_s": 4.2, "lifetime_ps": 41, "percent_of_heat": 1.4}, {"branch": 1, "at": "q = (1/15, 0, 0)", "equivalent_wavevectors": 4, "frequency_cm-1": 12, "speed_km_per_s": 2.1, "lifetime_ps": 97, "percent_of_heat": 1.0}, {"branch": 2, "at": "q = (1/15, 0, 0)", "equivalent_wavevectors": 4, "frequency_cm-1": 14, "speed_km_per_s": 2.6, "lifetime_ps": 57, "percent_of_heat": 0.9}, {"branch": 3, "at": "q = (1/15, 1/15, 1/9)", "equivalent_wavevectors": 8, "frequency_cm-1": 42, "speed_km_per_s": 4.6, "lifetime_ps": 13, "percent_of_heat": 0.9}, {"branch": 2, "at": "q = (1/15, 0, 1/9)", "equivalent_wavevectors": 8, "frequency_cm-1": 17, "speed_km_per_s": 2.4, "lifetime_ps": 40, "percent_of_heat": 0.8}], "heat_capacity_weighted_anharmonic_linewidth_percent_of_frequency": 2.4, "cubic_forces_at_classical_thermal_displacements_percent_of_harmonic": 20, "four_phonon_percent_of_heat_carrying_phonons_scattering": 11, "tunnelling_percent_of_conductivity": 6}, "ground_state": {"method": "r²SCAN", "program": "dft", "energy_above_hull_meV_per_atom": 6, "magnetic_order": "none"}, "notes_on_the_results": {"notes": ["The conductivity would be 15% higher without four-phonon scattering, and 7% lower in the relaxation-time approximation.", "Our own correction for the longest sound waves, which phono3py's mesh samples poorly, gives 5% of the conductivity.", "Tunnelling isn't calculated again for the mean values without four-phonon scattering, with one isotope of each element and in grains, but is held at 0.35 W/(m K).", "By the fitted force constants, the lowest optical mode at Γ is 132 cm⁻¹, moving the atoms mostly along c, with 100% of its kinetic energy on Pd (100% on Pd2); and the lowest mode of the waves that double the cell, at q = (1/2, 1/2, 0), is 46 cm⁻¹, with 82% of its kinetic energy on Pd (55% on Pd2 and 27% on Pd1) and 18% on In.", "A separate calculation of its harmonic spectrum, by frozen waves, found no imaginary mode at its own wavevectors.", "The remaining notes are on the crystal's structure and ground state.", "The crystal lies 6 meV per atom above another structure of this formula, one from the Materials Project in space group I4/mmm too but with its atoms arranged differently."]}, "run_times": {"this_property": ["Drawing of randomly displaced supercells: 1 s on 4 vCPUs (AMD EPYC).", "r²SCAN single point, 100 runs: from 12 s (16 atoms, 96 k-points) to 63 s (32 atoms, 100 k-points) on 16 vCPUs (AMD EPYC), summing to 38 min.", "phono3py and FourPhonon, phonon Boltzmann transport with three-phonon scattering and randomly sampled four-phonon processes, after a fit of force constants to given forces (4 atoms, 4,050 three-phonon q-points): 3.9 min on 16 vCPUs (Intel Xeon).", "Together these used 11 vCPU-hours."]}}